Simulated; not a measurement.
{"formula": "CaAm2(BO3)2", "space_group": "C2/m", "property": "relaxed structure and formation energy", "method": {"name": "r²SCAN", "program": "dft", "known_error": "On compounds of Pa to Cm in our tests, with or without rVV10, it missed over 50 measured formation enthalpies by 0.07 to 0.08 eV per atom and 147 volumes by 2.2% on average."}, "notes": ["DFT took every step of the relaxation. No distortion of lower symmetry was looked for, except any that an order of spins or orbitals brings, so the crystal may be unstable against one.", "The hull is built from a list of measured and predicted phases of these elements, in the same method. Most of those were relaxed by a learned potential and then loosely by DFT, which in a few left the potential's cell as it was.", "In our tests the cohesive energies of Th to Cm missed by up to 1 eV per atom.", "The density takes Am's mass number as 243.", "A label such as O1 counts that element's sites, in the structure's order.", "Our list of phases has no other structure of this formula, so none was compared.", "Nearly all the compounds of Am from which the hull is built are copies of like elements' compounds, so a missing competing phase is likelier than usual.", "A partly filled 5f shell has several states in r²SCAN, and a calculation can end in one that is up to 0.1 eV per atom above the lowest, with another gap and another ranking of the magnetic orders. In our tests against measurement, r²SCAN bound trivalent americium too weakly, by about 0.8 eV for each Am atom, and tetravalent by 0.4. So it can make americium divalent where it really isn't.", "The moments on americium are the spins alone, without the orbital moment. In trivalent americium, the usual kind, the orbital moment cancels the spin, so americium may really have no moment.", "Americium has no stable isotope, so this crystal is radioactive.", "r²SCAN can give a metal moments that are too large, or that the real one lacks, and can choose the wrong order."], "caution": "Some of these results are doubtful; see the notes after them.", "values": {"formation_energy_eV_per_atom": -2.927, "energy_above_hull_meV_per_atom": 39, "cohesive_energy_eV_per_atom": 6.21, "band_gap_eV": 0.0, "states_at_fermi_level_per_eV_per_atom": 0.03, "unenhanced_sommerfeld_coefficient_mJ_per_K2_per_mol_of_atoms": 0.07, "density_g_per_cm3": 7.73, "volume_Å3_per_atom": 12.57, "magnetic_order": "ferromagnetic", "kind_of_order_is_decided_in_this_method": false, "net_moment_μB_per_formula_unit": 14.0, "formation_energy_with_spin_orbit_eV_per_atom": -2.893, "band_gap_with_spin_orbit_eV": 0.0, "states_at_fermi_level_with_spin_orbit_per_eV_per_atom": null, "dimensions_of_bonding": 3, "is_polar": false, "nearest_neighbours_Å": {"B–O": 1.37, "Ca–O": 2.31, "Am–O": 2.6}, "neighbours": {"Ca": "6 O at 2.31 Å [CaO₆ octahedron, angles 78 to 102°]", "Am": "9 O at 2.60 to 2.84 Å and 1 Am at 3.36 Å", "B": "3 O (1 at 1.37 and 2 at 1.39 Å)", "O1": "1 B at 1.37 Å, 1 Ca at 2.31 Å and 3 Am (1 at 2.75 and 2 at 2.84 Å)", "O2": "1 B at 1.39 Å, 1 Ca at 2.31 Å and 3 Am (1 at 2.60, 1 at 2.61 and 1 at 2.78 Å)"}, "shortest_distances_of_other_pairs_Å": {"Am–B": 3.0, "Ca–Am": 3.47}, "lowest_mixture_of_other_formulas": [{"formula": "AmBO3", "space_group": "Cmcm", "share_of_atoms": 0.346, "formation_energy_eV_per_atom": -3.038, "structure_is_by_analogy": true}, {"formula": "Ca3(BO3)2", "space_group": "R-3c", "share_of_atoms": 0.333, "formation_energy_eV_per_atom": -3.146, "structure_is_from": "the Materials Project"}, {"formula": "Am2O3", "space_group": "Ia-3", "share_of_atoms": 0.26, "formation_energy_eV_per_atom": -3.215}, {"formula": "AmB6", "space_group": "Pm-3m", "share_of_atoms": 0.061, "formation_energy_eV_per_atom": -0.5, "structure_is_by_analogy": true}], "energy_above_that_mixture_meV_per_atom": 39}, "structure": {"cell": {"a": 9.369, "b": 5.284, "c": 6.484, "beta": 120.49}, "sites": [["Ca", "2a", 0, 0, 0], ["Am", "4i", 0.2068, 0, 0.6819], ["B", "4i", 0.4514, 0, 0.2509], ["O", "4i", 0.2827, 0, 0.1504], ["O", "8j", 0.0399, 0.2751, 0.301]], "relaxed_in": "r²SCAN", "before_relaxation": {"source": "a guess, made by putting other elements into another crystal's structure, with its cell estimated from like compounds, by learned potentials and a fit to DFT's volumes", "left_out_as_compressed": true, "compared_with": "the relaxed cell, which is over 3% larger"}}, "notes_on_the_results": {"notes": ["The values with spin–orbit coupling rest on a further run, with no atom moved and the spins started along c. All the others leave it out. With Pa to Cm we haven't tested the coupling's effect on the formation energy against measurement, and it can differ much between functionals and between programs. The states vary steeply with energy near the Fermi level, so their average can be far from the density at that level itself.", "The states at the Fermi level are averaged over about 0.1 eV. Its bands overlap so little that this average may be what gives it most of them, so they and the Sommerfeld coefficient are only rough.", "Through its 6 O, Ca shares faces with 2 Am, edges with 6 Am, and corners with 6 B. Through its 9 O, Am shares faces with 1 Ca and 1 Am, edges with 3 Ca, 4 Am and 3 B, and corners with 6 Am and 3 B. Through its 3 O, B shares edges with 3 Am, and corners with 3 Ca and 3 Am.", "The formation energy is relative to fcc Ca, distorted double hcp Am (antiferromagnetic in r²SCAN, unlike the real metal), α-rhombohedral B and O₂ molecules.", "The relaxed crystal is itself among the listed phases, one built by analogy with a form of Ba₂CaB₂O₆.", "The magnetic order is undecided, since the lowest states are too close to rank with confidence.", "Any gap is under 0.05 eV, as the valence and conduction bands touch or nearly do. r²SCAN puts the filled 5f levels of americium too high and the empty ones too low, which can close a gap, and then makes its magnetic order unreliable. Such salts are usually insulators, so the real crystal may well have a gap.", "With spin–orbit coupling it has no gap, as the valence and conduction bands, of both spins together, touch. Without it there is none, as they touch."]}, "run_times": {"relaxation_and_ground_state": ["r²SCAN single point, 2 runs (11 atoms, spin-polarised): 25 s (72 k-points) and 46 s (192 k-points, light settings) on 4 vCPUs (Intel Xeon).", "r²SCAN single point, 20 runs (spin-polarised): from 8 s (11 atoms, 200 k-points, light settings) to 2.8 min (11 atoms, 768 k-points) on 16 vCPUs, summing to 14 min.", "r²SCAN relaxation (11 atoms, 288 k-points, spin-polarised, 9 steps): 2.7 min on 16 vCPUs (Intel Xeon).", "r²SCAN single point with band energies, 4 runs (11 atoms, 768 k-points, spin-polarised): from 72 s (bands at 11 k-points) to 93 s (bands at 426 k-points) on 16 vCPUs (Intel Xeon), summing to 5.3 min.", "r²SCAN single point with density of states (11 atoms, 144 k-points, 1,152-point k-mesh for the density of states, spin-polarised): 37 s on 16 vCPUs (Intel Xeon).", "r²SCAN+SOC single point with density of states (11 atoms, 144 k-points, 1,152-point k-mesh for the density of states): 4.7 min on 16 vCPUs (Intel Xeon).", "r²SCAN+SOC single point with band energies (11 atoms, 144 k-points, bands at 16 k-points): 76 s on 16 vCPUs (Intel Xeon).", "Together these used 7.6 vCPU-hours."]}}